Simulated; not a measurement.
{"formula": "CdAlSbTe", "space_group": "R3m", "property": "point defect", "of": {"defect": "O on Sb's site"}, "method": {"name": "HSE06 supercell at one k-point, with the atoms held where r²SCAN+rVV10 left them after a search in PBEsol, and corrected for its size", "program": "VASP 6.6.1, with our DFT code for the band gap and the permittivities, and pydefect 0.10.1 for the correction", "known_error": "Twenty donors' levels were 0.13 eV from measured ones on average, but the eight deeper than 0.1 eV were 0.3 off and the worst 1.2."}, "notes": ["Charges from +1 to −3 were calculated, in a supercell of 48 atoms whose images lie 11.8 Å apart. There, at one mean-value k-point, away from Γ, VASP relaxed 20 defect structures with PBEsol, and then, with r²SCAN+rVV10, the best at each charge that the defect held. A relaxation stops, often at its first step in the second functional, once it is predicted to gain under 4 meV more in the first or 8 meV in the second, and that gain is counted. One that runs out of steps may have up to 50 meV left. The size correction (after Kumagai and Oba) uses a static permittivity of 11.0 to 11.6 by axis.", "Only the nearest neighbours are listed, so longer bonds may be left out.", "The remaining notes are on the crystal's structure and ground state.", "The gap in r²SCAN+rVV10 is typically 20 to 30% too narrow, by our tests.", "With spin–orbit coupling a gap in r²SCAN+rVV10 is usually too narrow, so it needn't be nearer the real one than the gap without."], "values": {"host_band_gap_eV": 1.78, "stable_charges": [1, -1], "transition_levels": [{"charges": "+1/-1", "above_valence_band_eV": 0.86, "below_conduction_band_eV": 0.92}]}, "structure": {"cell": {"a": 4.44, "c": 22.177}, "sites": [["Cd", "3a", 0, 0, 0], ["Al", "3a", 0, 0, 0.4946], ["Sb", "3a", 0, 0, 0.1249], ["Te", "3a", 0, 0, 0.614]], "relaxed_in": "r²SCAN+rVV10", "starting_structure": "a calculated one from the Materials Project"}, "ground_state": {"method": "r²SCAN+rVV10", "program": "our DFT code", "energy_above_hull_meV_per_atom": 15, "magnetic_order": "none"}, "notes_on_the_results": {"notes": ["VASP then ran HSE06 on five of the defect's structures and on the perfect cell, with the atoms held. Those are the states that were stable in r²SCAN or might become so, and the hybrid hasn't tested any other charge. The valence-band top is the perfect cell's highest level, moved by r²SCAN's step from its k-point to the true top, and the gap of 1.8 eV is HSE06's by our DFT code. These values leave out spin–orbit coupling, which narrows the ground state's gap by 0.23 eV.", "As the Fermi level rises through the gap, the defect's charge goes from +1 to −1. (+1/−1) lies 0.86 eV above the valence-band top and 0.92 eV below the conduction-band bottom. It takes more than one electron at once (negative U), and there the charge 0 lies 0.39 eV higher.", "Counting from the valence-band top, the study from r²SCAN+rVV10's energies, in the same gap, has (+1/−1) at 0.66 eV.", "At a charge of +1, it has 2 Al at 1.74 Å, where Sb had 3 Al at 2.69 Å and 1 Cd at 2.77 Å (of which 1 Cd is now 4.26 Å away and 1 Al is now 4.13 Å away), and lies 1.1 Å off the site, and one Cd atom has moved 0.8 Å away from the defect's site. At a charge of −1, it has 2 Al at 1.75 Å, where Sb had 3 Al at 2.69 Å and 1 Cd at 2.77 Å (of which 1 Cd is now 3.14 Å away and 1 Al is now 3.70 Å away), and lies 1.2 Å off the site, and one Cd atom has moved 1.5 Å off its site."]}, "run_times": {"this_property": ["Our DFT code, r²SCAN single point, 2 runs (4 atoms): 2 s (75 k-points) and 7 s (338 k-points) on 4 vCPUs.", "Our DFT code, r²SCAN single point with band energies, 3 runs (4 atoms): from 3 s (75 k-points, bands at 3 k-points) to 14 s (196 k-points, bands at 4 k-points) on 4 vCPUs (AMD EPYC), summing to 23 s.", "Our DFT code, HSE06 single point with band energies (4 atoms, 75 k-points, bands at 1 k-point): 25 s on 16 vCPUs (AMD EPYC).", "Our DFT code, r²SCAN DFPT Γ-point phonons, permittivity and Born charges with their ground state (4 atoms, 108 k-points, 432-point k-mesh for the density and further k-points of its own for the field's response): 3.5 min on 4 vCPUs (Intel Xeon).", "pydefect, finite-size charge corrections, 24 runs: 2 to 3 s each on 4 vCPUs, summing to 55 s.", "Its runs, timed or not, include those on the perfect crystal, and the semilocal search for the defect's structures."]}}